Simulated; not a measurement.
{"formula": "KInBr3", "space_group": "P-3", "property": "point defect", "of": {"defect": "Te on Br's site", "site": ["Br", "6g", 0.086, 0.3898, 0.1243]}, "method": {"name": "HSE06 supercell at one k-point, with the atoms held where r²SCAN+rVV10 left them after a search in PBEsol, and corrected for its size", "program": "VASP 6.6.1, with our DFT code for the band gap and the permittivities, and pydefect 0.10.1 for the correction", "known_error": "Only two deep acceptors' levels were checked, which were 0.06 and 0.13 eV deeper than measured; it binds localised holes less deeply than our study in r²SCAN, by up to 2 eV in the widest gaps."}, "notes": ["Only the nearest neighbours are listed, so longer bonds may be left out.", "The remaining notes are on the crystal's structure and ground state.", "The gap of a halide in r²SCAN+rVV10 is typically 25 to 35% too narrow, by our tests."], "caution": "Some of these results are doubtful; see the notes after them.", "structure": {"cell": {"a": 8.469, "c": 10.733}, "sites": [["K", "2c", 0, 0, 0.2379], ["K", "2d", "1/3", "2/3", 0.3714], ["In", "2d", "1/3", "2/3", 0.7428], ["In", "2d", "1/3", "2/3", 0.997], ["Br", "6g", 0.086, 0.3898, 0.1243], ["Br", "6g", 0.0956, 0.3811, 0.6193]], "relaxed_in": "r²SCAN+rVV10", "starting_structure": "a calculated one from the Materials Project"}, "values": {"host_band_gap_eV": 3.32, "stable_charges": [1, -1], "transition_levels": [{"charges": "+1/-1", "above_valence_band_eV": 1.73, "below_conduction_band_eV": 1.59}]}, "ground_state": {"method": "r²SCAN+rVV10", "program": "our DFT code", "energy_above_hull_meV_per_atom": 0, "magnetic_order": "none"}, "notes_on_the_results": {"notes": ["Charges from +1 to −1 were calculated, in a supercell of 60 atoms whose images lie 13.7 Å apart. There, at one mean-value k-point, away from Γ, VASP relaxed ten defect structures with PBEsol, and then, with r²SCAN+rVV10, the best at each charge that the defect held. A relaxation stops, often at its first step in the second functional, once it is predicted to gain under 4 meV more in the first or 8 meV in the second, and that gain is counted. One that runs out of steps may have up to 50 meV left. The size correction (after Kumagai and Oba) uses a static permittivity of 6.9 to 7.7 by axis. Of two sites it is on the one that is lowest at a charge of −1, by 0.27 eV in PBEsol. Its other charges were started only there, and on another site its levels may differ.", "VASP then ran HSE06 on four of the defect's structures and on the perfect cell, with the atoms held. Those are the states that were stable in r²SCAN or might become so, and the hybrid hasn't tested any other charge. The valence-band top is the perfect cell's highest level, moved by r²SCAN's step from its k-point to the true top, and the gap of 3.3 eV is HSE06's by our DFT code.", "As the Fermi level rises through the gap, the defect's charge goes from +1 to −1. (+1/−1) lies 1.73 eV above the valence-band top and 1.59 eV below the conduction-band bottom. It takes more than one electron at once (negative U), and there the charge 0 lies 0.12 eV higher.", "Counting from the valence-band top, the study from r²SCAN+rVV10's energies, in the same gap, has (+1/0) unsettled at 1.24 eV; (0/−1) at 2.00 eV. That study's energy at a charge of 0 isn't plain r²SCAN's, whose self-interaction tends to spread a carrier. The trapped hole's energy is taken from its orbital, as calculated in the same structure without that carrier.", "At a charge of −1, it has 2 In at 2.70 to 2.91 Å, where Br had 1 In at 2.62 Å, and lies 0.5 Å off the site. At a charge of +1, it has 3 In at 2.74 to 3.04 Å, where Br had 1 In at 2.62 Å, and lies 1.0 Å off the site, and one In atom has moved 0.8 Å off its site.", "With self-interaction taken out, the study in r²SCAN traps a hole 2.00 eV from the valence-band top, at a charge of 0. Methods can differ by half an eV or more on such a carrier, even on one structure.", "HSE06 often makes so wide a gap too narrow, by a few tenths of an eV or, in the widest, by over 2 eV, so levels may lie further from one edge or both than is given, and one just inside the true gap may be missed."]}, "run_times": {"this_property": ["Our DFT code, r²SCAN single point (20 atoms, 18 k-points): 10 s on 4 vCPUs (AMD EPYC).", "Our DFT code, r²SCAN single point (20 atoms, 72 k-points): 9 s on 16 vCPUs (AMD EPYC).", "Our DFT code, r²SCAN single point with band energies, 2 runs (20 atoms, 18 k-points): 9 s (bands at 14 k-points) and 15 s (bands at 37 k-points) on 16 vCPUs (AMD EPYC).", "Our DFT code, r²SCAN single point with band energies (20 atoms, 18 k-points, bands at 7 k-points): 14 s on 4 vCPUs (AMD EPYC).", "Our DFT code, HSE06 single point (20 atoms, 18 k-points): 53 s on 32 vCPUs (AMD EPYC).", "Our DFT code, r²SCAN single point with band energies (20 atoms, 36 k-points, bands at 4 k-points): 13 s on 4 vCPUs (AMD EPYC).", "Our DFT code, r²SCAN DFPT Γ-point phonons, permittivity and Born charges with their ground state (20 atoms, 24 k-points, further k-points of its own for the field's response): 55 s on 16 vCPUs (AMD EPYC).", "pydefect, finite-size charge corrections, 28 runs: 2 to 4 s each on 4 vCPUs, summing to 68 s.", "Its runs, timed or not, include those on the perfect crystal, and the semilocal search for the defect's structures."]}}